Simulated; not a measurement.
{"formula": "MgTeO4", "space_group": "P2/c", "property": "point defect", "of": {"defect": "Cl on O's site", "site": ["O", "4g", 0.24, 0.1229, 0.5949]}, "method": {"name": "HSE06 supercell at one k-point, with the atoms held where r²SCAN left them after a search in PBEsol, and corrected for its size", "program": "VASP 6.6.1, with our DFT code for the band gap and the permittivities, and pydefect 0.10.1 for the correction"}, "notes": ["Charges from +1 to −1 were calculated, in a supercell of 96 atoms whose images lie 10.9 Å apart. There, at one mean-value k-point, away from Γ, VASP relaxed twelve defect structures with PBEsol, and then, with r²SCAN, the best at each charge that the defect held. A relaxation stops, often at its first step in the second functional, once it is predicted to gain under 4 meV more in the first or 8 meV in the second, and that gain is counted. One that runs out of steps may have up to 50 meV left. The size correction (after Kumagai and Oba) uses a static permittivity of 8.5 to 11.0 by axis. Of two sites it is on the one that is lowest at a charge of +1, by 0.38 eV in PBEsol. Its other charges were started only there, and on another site its levels may differ.", "VASP then ran HSE06 on three of the defect's structures and on the perfect cell, with the atoms held. Those are the states that were stable in r²SCAN or might become so, and the hybrid hasn't tested any other charge. The valence-band top is the perfect cell's highest level, moved by r²SCAN's step from its k-point to the true top, and the gap of 3.6 eV is HSE06's by our DFT code. These values leave out spin–orbit coupling, which hardly changes the ground state's gap.", "Only the nearest neighbours are listed, so longer bonds may be left out.", "The remaining notes are on the crystal's structure and ground state.", "The gap in r²SCAN is typically 20 to 30% too narrow, by our tests."], "caution": "Some of these results are doubtful; see the notes after them.", "structure": {"cell": {"a": 4.689, "b": 5.599, "c": 5.038, "beta": 93.11}, "sites": [["Mg", "2e", 0, 0.1525, 0.25], ["Te", "2f", 0.5, 0.6662, 0.25], ["O", "4g", 0.24, 0.1229, 0.5949], ["O", "4g", 0.2818, 0.395, 0.0665]], "relaxed_in": "r²SCAN", "starting_structure": "a calculated one from the Materials Project"}, "values": {"host_band_gap_eV": 3.62, "stable_charges": null, "transition_levels": [{"charges": "+1/0", "above_valence_band_eV": null, "below_conduction_band_eV": null}, {"charges": "0/-1", "above_valence_band_eV": null, "below_conduction_band_eV": null}]}, "ground_state": {"method": "r²SCAN", "program": "our DFT code", "energy_above_hull_meV_per_atom": 0, "magnetic_order": "none"}, "notes_on_the_results": {"notes": ["As the Fermi level rises through the gap, the defect's charge seems to go from +1 to 0, then −1. (+1/0) isn't settled: at a charge of 0, the study in r²SCAN, with self-interaction taken out, traps its electron, and the hybrid binds it less than that study does, and by under 0.6 eV if at all, on a structure from that study. Whatever that state's energy, the charges +1 and −1 cross 3.34 eV above the valence-band top and 0.27 eV below the conduction-band bottom, so the donor level is at least that deep. (0/−1) isn't settled: at a charge of 0, the study in r²SCAN, with self-interaction taken out, traps its electron, and the hybrid binds it less than that study does, and by under 0.6 eV if at all, on a structure from that study. The charge of −1 may not be stable at all, since the state at a charge of 0 may lie lower.", "Counting from the valence-band top, the study from r²SCAN's energies, in the same gap, has (+1/0) at 2.84 eV. That study's energy at a charge of 0 isn't plain r²SCAN's, whose self-interaction tends to spread a carrier. The trapped electron's energy is taken from its orbital, as calculated in the same structure without that carrier. Not all of that study's levels are settled.", "At a charge of +1, it has 1 Te at 2.28 Å, 2 Mg at 2.30 to 2.36 Å and 2 O at 2.76 Å, where O had 1 Te at 1.84 Å, 2 Mg at 2.02 to 2.09 Å and 2 O at 2.87 to 2.91 Å. At a charge of −1, it has 2 Mg at 2.23 to 2.27 Å, 1 Te at 2.41 Å and 1 O at 2.71 Å, where O had 1 Te at 1.84 Å, 2 Mg at 2.02 to 2.09 Å and 1 O at 2.76 Å.", "With self-interaction taken out, the study in r²SCAN traps an electron 0.77 eV from the conduction-band bottom, at a charge of 0. Methods can differ by half an eV or more on such a carrier, even on one structure.", "These further numbers aren't settled. A state at a charge of 0 isn't counted, since a carrier is bound less than in r²SCAN with its self-interaction taken out. If it is counted, then by HSE06's own states, at +1, 0 and −1, (+1/0) lies 0.31 eV below the conduction-band bottom, and (0/−1) lies 0.23 eV below the conduction-band bottom.", "No starting structure put a second electron into the first one's distortion, so a state with two may lie lower than any here, which would deepen its level or add one.", "HSE06 often makes so wide a gap too narrow, by a few tenths of an eV or, in the widest, by over 2 eV, so levels may lie further from one edge or both than is given, and one just inside the true gap may be missed."], "on_the_method": {"known_error": "Twenty donors' levels were 0.13 eV from measured ones on average, but the eight deeper than 0.1 eV were 0.3 off and the worst 1.2."}}, "run_times": {"this_property": ["Our DFT code, r²SCAN single point (12 atoms, 72 k-points): 8 s on 4 vCPUs (Intel Xeon Platinum 8488C).", "Our DFT code, HSE06 single point with band energies (12 atoms, 72 k-points, bands at 1 k-point): 50 s on 16 vCPUs (Intel Xeon).", "Our DFT code, r²SCAN single point with band energies (12 atoms, 160 k-points, bands at 4 k-points): 12 s on 4 vCPUs (Intel Xeon).", "Our DFT code, r²SCAN DFPT Γ-point phonons, permittivity and Born charges with their ground state (12 atoms, 108 k-points, further k-points of its own for the field's response): 76 s on 4 vCPUs (AMD EPYC).", "pydefect, finite-size charge corrections, 16 runs: 2 to 3 s each on 4 vCPUs, summing to 42 s.", "Its runs, timed or not, include those on the perfect crystal, and the semilocal search for the defect's structures."]}}